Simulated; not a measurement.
{"formula": "Fe3PtSb8", "space_group": "P2/m", "property": "orbital make-up of the electronic states", "method": {"name": "r²SCAN, with Löwdin's projections of the states", "program": "our DFT code", "known_error": "In our tests on 61 crystals, our DFT code and VASP agreed within 0.05 eV on a centre and 1 point on a share nine times in ten, but another choice of orbitals often changes a share by 10 to 60% of itself, and typically moves a centre by 0.1 eV, or by 0.3 for an early metal's d and 0.7 for a metal's p."}, "notes": ["Our DFT code projects the states on free atoms' orbitals, made orthogonal by Löwdin's method, and our own script averages over energy, so counts and shares are approximate.", "A shell's centre is the mean energy of the middle 80% of its filled states, over all its element's atoms, and its marks are the means around their 10% and 90% points. Its count includes its share of the bonds, so a formally empty shell has one too.", "Energies are from the Fermi level, and states are counted down to −12 eV, or −17 for Sb 5s and Sb 5p. A shell may have gaps between its marks, so its centre is a mean and needn't be a level. Weight in a distant band can pull a mark far out, and the centre too.", "Densities of states are of both spins, and are converged to about 5%, except beside narrow peaks and in dips. Those at the Fermi level are averaged over about 0.1 eV, so beside a steep edge they take in its tail.", "The rest of the states lies in shells that aren't named, such as most elements' outer s, or in no orbital, as between the atoms. Most metals' empty p shells aren't projected on, so their neighbours' counts and shares take in part of that weight.", "These states are calculated without spin–orbit coupling, which would split Pt 5d and Sb 5p.", "The remaining notes are on the crystal's structure and ground state.", "r²SCAN puts the magnetic metals Cr, Fe and Co too low in energy beside many of their compounds, so one that has been made can seem unstable, most of all where that element is among its competing phases.", "r²SCAN can give a metal moments that are too large, or that the real one lacks, and can choose the wrong order."], "caution": "The crystal's structure or ground state is in some doubt; see the notes after the results.", "values": {"filled_shells": {"Fe 3d": {"electrons_per_atom": 6.9, "centre_eV": -2.07, "lower_mark_eV": -3.8, "upper_mark_eV": -0.6}, "Pt 5d": {"electrons_per_atom": 9.0, "centre_eV": -4.13, "lower_mark_eV": -6.0, "upper_mark_eV": -2.3}, "Sb 5s": {"electrons_per_atom": 1.7, "centre_eV": -9.45, "lower_mark_eV": -11.6, "upper_mark_eV": -4.9}, "Sb 5p": {"electrons_per_atom": 3.3, "centre_eV": -3.25, "lower_mark_eV": -7.0, "upper_mark_eV": -1.0}}, "states_at_the_fermi_level_per_eV_per_atom": 0.22, "mean_states_per_eV_per_atom_in_ranges_from_the_fermi_level": {"−1.5 to 0 eV": 0.68, "−0.3 to 0 eV": 0.31, "0 to 0.3 eV": 0.25, "0 to 1.5 eV": 0.5}, "shares_at_the_fermi_level_percent": {"Fe 3d": 46, "Sb 5p": 43, "Sb 5s": 3, "Pt 5d": 3, "the rest": 5}, "states_at_the_fermi_level_per_eV_per_atom_of_its_element": {"Fe 3d": 0.42, "Pt 5d": 0.069, "Sb 5s": 0.009, "Sb 5p": 0.14}}, "structure": {"cell": {"a": 5.6, "b": 3.559, "c": 13.079, "beta": 89.72}, "sites": [["Fe", "1a", 0, 0, 0], ["Fe", "2n", 0.4998, 0.5, 0.7509], ["Pt", "1c", 0, 0, 0.5], ["Sb", "2m", 0.2023, 0, 0.6863], ["Sb", "2m", 0.2065, 0, 0.1794], ["Sb", "2n", 0.3029, 0.5, 0.9282], ["Sb", "2n", 0.3137, 0.5, 0.4254]], "relaxed_in": "r²SCAN", "starting_structure": "a calculated one, made by putting other elements into a structure from the Materials Project or the Crystallography Open Database and relaxing it with the learned potential PET-OMat"}, "ground_state": {"method": "r²SCAN", "program": "our DFT code", "energy_above_hull_meV_per_atom": 71, "magnetic_order": "antiferromagnetic", "kind_of_order_is_decided_in_this_method": false}, "notes_on_the_results": {"notes": ["Within 1.5 eV of the Fermi level the density of states, per eV and atom and averaged over about 0.1 eV, is highest (0.99) at the lower end of that range. Within 1.5 eV of the Fermi level it is lowest (0.22) at the Fermi level.", "The remaining notes are on the crystal's structure and ground state.", "The magnetic order is undecided, since the lowest states are too close to rank with confidence."]}, "run_times": {"this_property": ["Our DFT code, r²SCAN single point with density of states (24 atoms, 120 k-points, 540-point k-mesh for the density of states, spin-polarised): 7.3 min on 16 vCPUs (AMD EPYC)."]}}